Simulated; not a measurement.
{"formula": "BaSnTeO6", "space_group": "P-31c", "property": "spin–orbit splittings at the band edges", "method": {"name": "r²SCAN with spin–orbit coupling", "program": "dft", "known_error": "In our tests on 11 semiconductors with no atom heavier than tellurium, r²SCAN's split-off energies were typically 5% under the measured ones (in Carrier and Wei, arXiv:cond-mat/0403409), while its gaps are usually too narrow, and its spin splittings have had only one test against measurement (Sakano et al., arXiv:1205.3005)."}, "notes": ["The bands, and so the gap, were made self-consistent with spin–orbit coupling, with no atom moved.", "The crystal has an inversion, which with time reversal keeps every level twofold, so no band's spins are split.", "Coordinates of k are in the reciprocal axes of the conventional cell.", "The remaining notes are on the crystal's structure and ground state.", "The gap in r²SCAN is typically 20 to 30% too narrow, by our tests."], "values": {"r²SCAN_gap_without_the_coupling_eV": 3.54, "r²SCAN_gap_with_the_coupling_eV": 3.55, "valence_top_at": "near k = (0.67, −0.33, 0.42)", "conduction_bottom_at": "Γ", "valence_spin_splitting_meV": 0, "valence_spin_splitting_coefficient_α_eV_Å": 0, "conduction_spin_splitting_meV": 0, "conduction_spin_splitting_coefficient_α_eV_Å": 0}, "structure": {"cell": {"a": 5.353, "c": 11.553}, "sites": [["Ba", "2b", 0, 0, 0], ["Sn", "2c", "1/3", "2/3", 0.25], ["Te", "2d", "2/3", "1/3", 0.25], ["O", "12i", 0.0185, 0.3924, 0.6536]], "relaxed_in": "r²SCAN", "starting_structure": "a calculated one from the Alexandria database"}, "ground_state": {"method": "r²SCAN", "program": "dft", "energy_above_hull_meV_per_atom": 0, "magnetic_order": "none"}, "notes_on_the_results": {"notes": ["Without the coupling, neither edge is a threefold level that lies clear of the other bands, so no split-off energy is given."]}, "run_times": {"this_property": ["r²SCAN+SOC single point with band energies (18 atoms, 48 k-points, with a search for the band edges over many further k-points): 20 s on 16 vCPUs (AMD EPYC)."]}}